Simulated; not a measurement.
{"formula": "Fe2RhPt4Cu", "space_group": "P4mm", "property": "plasma frequency and Fermi velocity", "method": {"name": "r²SCAN", "program": "The DFT code and BoltzTraP2 26.3.1", "known_error": "In our tests on 28 metals, its plasma frequencies missed the measured ones by 13% in the median and were mostly too high, most of all in the magnets Fe and FeSn, at 1.7 and 2.6 times the measured."}, "notes": ["BoltzTraP2 interpolated the bands from 180 irreducible k-points. The sums over the Fermi surface are at 300 K, without spin–orbit coupling. The plasma frequency is Drude's, unscreened. All electrons are taken to have one mean free path λ, which isn't calculated. Correlations that make electrons heavier are left out.", "These are the figures of the magnetic order that is given, and can change much with that order.", "The remaining notes are on the crystal's structure and ground state.", "r²SCAN puts the magnetic metals Cr, Fe and Co too low in energy beside many of their compounds, so one that has been made can seem unstable, most of all where that element is among its competing phases.", "The magnetic orders were compared without spin–orbit coupling, which is strong on Rh, and can change which is lowest.", "r²SCAN can give a metal moments that are too large, or that the real one lacks, and can choose the wrong order."], "structure": {"cell": {"a": 2.734, "c": 14.985}, "sites": [["Fe", "1a", 0, 0, 0], ["Fe", "1a", 0, 0, 0.249], ["Rh", "1a", 0, 0, 0.5067], ["Pt", "1b", 0.5, 0.5, 0.1246], ["Pt", "1b", 0.5, 0.5, 0.3722], ["Pt", "1b", 0.5, 0.5, 0.6357], ["Pt", "1b", 0.5, 0.5, 0.8788], ["Cu", "1a", 0, 0, 0.7563]], "relaxed_in": "r²SCAN", "starting_structure": "a calculated one, made by putting other elements into a structure from the Materials Project or the Crystallography Open Database and relaxing it with the learned potential PET-OMat"}, "values": {"plasma_frequency_eV": 5.98, "rms_fermi_velocity_1e5_m_per_s": 5.89, "resistivity_times_mean_free_path_1e-16_ohm_m2": 9.1, "lowest_plasma_frequency_eV": 4.38, "highest_plasma_frequency_eV": 6.64, "resistivity_times_mean_free_path_along_best_axis_1e-16_ohm_m2": 7.08, "resistivity_times_mean_free_path_along_worst_axis_1e-16_ohm_m2": 21.1, "spin_polarisation_of_current_percent": 39}, "ground_state": {"method": "r²SCAN", "program": "dft", "energy_above_hull_meV_per_atom": 67, "magnetic_order": "ferromagnetic"}, "notes_on_the_results": {"notes": ["The plasma frequency is 6.64 eV in the ab plane and 4.38 along c, with a root mean square of 5.98.", "The resistivity times λ is 7.08 × 10⁻¹⁶ Ω m² in the ab plane and 21.1 along c, with a harmonic mean of 9.10.", "The mean plasma frequency is 4.99 eV for the majority spin and 3.29 eV for the minority spin, which add in squares. In these sums the two spins have 0.19 and 0.36 states per eV and atom, with root-mean-square velocities of 8.42 and 3.99 × 10⁵ m/s. With one relaxation time, the current's spin polarisation is 39%, in favour of the majority spin."]}, "run_times": {"this_property": ["r²SCAN single point with band energies, 3 runs (8 atoms, 784 k-points, spin-polarised): from 19 s (bands at 180 k-points) to 44 s (bands at 320 k-points) on 16 vCPUs (AMD EPYC), summing to 85 s.", "BoltzTraP2, band interpolation and Boltzmann transport, 2 runs (8 atoms, 26 bands): 43 s (180 irreducible k-points) and 48 s (84 irreducible k-points) on 4 vCPUs (Intel Xeon).", "Together these used 29 vCPU-minutes."]}}